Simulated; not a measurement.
{"formula": "Sc4IrAu2", "space_group": "R-3m", "property": "orbital make-up of the electronic states", "method": {"name": "r²SCAN, with Löwdin's projections of the states", "program": "our DFT code", "known_error": "In our tests on 61 crystals, our DFT code and VASP agreed within 0.05 eV on a centre and 1 point on a share nine times in ten, but another choice of orbitals often changes a share by 10 to 60% of itself, and typically moves a centre by 0.1 eV, or by 0.3 for an early metal's d and 0.7 for a metal's p."}, "notes": ["Our DFT code projects the states on free atoms' orbitals, made orthogonal by Löwdin's method, and our own script averages over energy, so counts and shares are approximate.", "A shell's centre is the mean energy of the middle 80% of its filled states, over all its element's atoms, and its marks are the means around their 10% and 90% points. Its count includes its share of the bonds, so a formally empty shell has one too.", "Energies are from the Fermi level, and states are counted down to −12 eV, or −17 for Sc 3d. A shell may have gaps between its marks, so its centre is a mean and needn't be a level. Weight in a distant band can pull a mark far out, and the centre too.", "Densities of states are of both spins, and are converged to about 5%, except beside narrow peaks and in dips. Those at the Fermi level are averaged over about 0.1 eV, so beside a steep edge they take in its tail.", "The rest of the states lies in shells that aren't named, such as most elements' outer s, or in no orbital, as between the atoms. Most metals' empty p shells aren't projected on, so their neighbours' counts and shares take in part of that weight.", "The d shell of Sc is wide enough to take in part of the neighbours' states, so its weight in the filled states and at the Fermi level can be too high.", "These states are calculated without spin–orbit coupling, which would split Au 5d and Ir 5d."], "values": {"filled_shells": {"Sc 3d": {"electrons_per_atom": 1.8, "centre_eV": -2.44, "lower_mark_eV": -5.7, "upper_mark_eV": -0.3}, "Ir 5d": {"electrons_per_atom": 8.1, "centre_eV": -2.91, "lower_mark_eV": -4.4, "upper_mark_eV": -2.2}, "Au 5d": {"electrons_per_atom": 9.5, "centre_eV": -5.69, "lower_mark_eV": -6.0, "upper_mark_eV": -5.0}}, "states_at_the_fermi_level_per_eV_per_atom": 0.81, "mean_states_per_eV_per_atom_in_ranges_from_the_fermi_level": {"−1.5 to 0 eV": 0.52, "−0.3 to 0 eV": 0.59, "0 to 0.3 eV": 0.98, "0 to 1.5 eV": 1.27}, "shares_at_the_fermi_level_percent": {"Sc 3d": 62, "Ir 5d": 7, "Au 5d": 5, "the rest": 26}, "states_at_the_fermi_level_per_eV_per_atom_of_its_element": {"Sc 3d": 0.88, "Ir 5d": 0.37, "Au 5d": 0.15}}, "structure": {"cell": {"a": 4.656, "c": 22.795}, "sites": [["Sc", "6c", 0, 0, 0.124], ["Sc", "6c", 0, 0, 0.3742], ["Ir", "3a", 0, 0, 0], ["Au", "6c", 0, 0, 0.2491]], "relaxed_in": "r²SCAN", "starting_structure": "a calculated one from the Alexandria database"}, "ground_state": {"method": "r²SCAN", "program": "our DFT code", "energy_above_hull_meV_per_atom": 90, "magnetic_order": "none"}, "notes_on_the_results": {"notes": ["Within 1.5 eV of the Fermi level the density of states, per eV and atom and averaged over about 0.1 eV, is highest (1.86) at the upper end of that range. Within 1.5 eV of the Fermi level it is lowest (0.33) at the lower end of that range."]}, "run_times": {"this_property": ["Our DFT code, r²SCAN single point with density of states (7 atoms, 9×9×9 k-mesh, 17×17×17 k-mesh for the density of states): 16 s on 16 vCPUs (AMD EPYC)."]}}